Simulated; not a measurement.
{"formula": "BiMg2RhO6", "space_group": "R3", "property": "orbital make-up of the electronic states", "method": {"name": "r²SCAN, with Löwdin's projections of the states", "program": "our DFT code", "known_error": "In our tests on 61 crystals, our DFT code and VASP agreed within 0.05 eV on a centre and 1 point on a share nine times in ten, but another choice of orbitals often changes a share by 10 to 60% of itself, and typically moves a centre by 0.1 eV, or by 0.3 for an early metal's d and 0.7 for a metal's p."}, "notes": ["Our DFT code projects the states on free atoms' orbitals, made orthogonal by Löwdin's method, and our own script averages over energy, so counts and shares are approximate.", "A shell's centre is the mean energy of the middle 80% of its filled states, over all its element's atoms, and its marks are the means around their 10% and 90% points. Its count includes its share of the bonds, so a formally empty shell has one too.", "What a shell has below the lowest energy that is counted, as in the 2s bands of N, O and F, is left out, so its count can be short.", "Energies are from the valence-band top, and states are counted down to −12 eV, or −17 for Bi 6s. A shell may have gaps between its marks, so its centre is a mean and needn't be a level. Weight in a distant band can pull a mark far out, and the centre too.", "The shares of the highest filled and the lowest empty state are means over any states that are degenerate with them. Those within 0.3 eV can differ, since a flatter band nearby can outweigh that state.", "The rest of the states lies in shells that aren't named, such as most elements' outer s, or in no orbital, as between the atoms. Most metals' empty p shells aren't projected on, so their neighbours' counts and shares take in part of that weight.", "These states are calculated without spin–orbit coupling, which would split Bi 6p."], "caution": "The crystal's structure or ground state is in some doubt; see the notes after the results.", "structure": {"cell": {"a": 5.263, "c": 14.082}, "sites": [["Bi", "3a", 0, 0, 0], ["Mg", "3a", 0, 0, 0.207], ["Mg", "3a", 0, 0, 0.7147], ["Rh", "3a", 0, 0, 0.5099], ["O", "9b", 0.0085, 0.6958, 0.1076], ["O", "9b", 0.0519, 0.3679, 0.271]], "relaxed_in": "r²SCAN", "starting_structure": "a calculated one from the Alexandria database"}, "values": {"filled_shells": {"Bi 6s": {"electrons_per_atom": 1.2, "centre_eV": -9.59, "lower_mark_eV": -10.3, "upper_mark_eV": -2.3}, "Bi 6p": {"electrons_per_atom": 1.2, "centre_eV": -5.27, "lower_mark_eV": -6.4, "upper_mark_eV": -2.3}, "Rh 4d": {"electrons_per_atom": 7.1, "centre_eV": -2.47, "lower_mark_eV": -5.9, "upper_mark_eV": -0.2}, "O 2p": {"electrons_per_atom": 5.1, "centre_eV": -3.53, "lower_mark_eV": -6.0, "upper_mark_eV": -1.6}}, "shares_within_0.3_eV_of_the_valence_band_top_percent": {"Rh 4d": 60, "O 2p": 37, "Bi 6p": 1, "the rest": 2}, "shares_within_0.3_eV_of_the_conduction_band_bottom_percent": {"O 2p": 56, "Bi 6s": 18, "Rh 4d": 7, "Bi 6p": 2, "the rest": 17}, "shares_of_the_highest_filled_state_percent": {"Rh 4d": 57, "O 2p": 40, "Bi 6p": 1, "the rest": 2}, "shares_of_the_lowest_empty_state_percent": {"O 2p": 54, "Bi 6s": 19, "Rh 4d": 3, "Bi 6p": 2, "the rest": 22}}, "ground_state": {"method": "r²SCAN", "program": "our DFT code", "energy_above_hull_meV_per_atom": 63, "magnetic_order": "none"}, "notes_on_the_results": {"notes": ["The remaining notes are on the crystal's structure and ground state.", "In r²SCAN, a gap as narrow as this crystal's is often half the real one, or less."]}, "run_times": {"this_property": ["Our DFT code, r²SCAN single point with density of states (10 atoms, 7×7×7 k-mesh, 13×13×13 k-mesh for the density of states): 24 s on 16 vCPUs (AMD EPYC)."]}}